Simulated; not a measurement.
{"series": "Ions by the loss of thf from Ga(thf)X3, in the gas", "what_changes": "the ligand X", "about": "These values are gathered from the members' own records, and the series may have further members that aren't given here. A pair of members is compared in the methods that have both. The methods disagree on it if two put it in opposite orders, each by more than any stated margin, and it's otherwise too close to tell if one is within that margin. Signs are counted likewise. A percentage is null where the mean size is within the margin. Agreement between methods doesn't show that they're right.", "quantities": [{"quantity": "the threshold at 0 K of dissociative ionisation, in eV", "methods_and_checks": ["A threshold is the least energy that an electron has to bring for the parts at rest, with no barrier or resonance calculated, and a negative one means that the step gives out energy. Single points in PySCF, in a triple-zeta basis with diffuse functions (quadruple zeta for CCSD(T)), on ωB97X-D3(BJ) structures, with a shared spin–orbit shift and, unless the value is vertical, zero-point energy. A member may never have been made. Each ion has the lowest form that any start reached. Other isomers weren't searched for, and may lie lower. The check that follows covers only the members that are marked as within it. On 16 measured thresholds of dissociative ionisation (of halomethanes, three hydrides and three carbonyls), ωB97M-V is off by a mean of 0.25 eV (2.1%), which passes the limit of 3% that was set beforehand, as do its trends."], "members": [{"member": "e⁻ + GaH3(thf) → GaH3⁺ (as loosely held pieces) + THF + 2 e⁻ (X = H)", "note": "GaH3⁺ has 1 stretched or broken Ga–H bond (2.17 Å). Without the long bond, its pieces are GaH2 (Hirshfeld charge +0.82) and H (Hirshfeld charge +0.18). So this value isn't comparable with an intact ion's.", "ωB97M-V": 10.95, "PBE0-D3(BJ)": 10.77, "r²SCAN-D4": 10.9, "B2GP-PLYP-D3(BJ)": 10.89, "CCSD(T)": 11.06}, {"member": "e⁻ + GaMe3(thf) → GaMe3⁺ + THF + 2 e⁻ (X = Me)", "ωB97M-V": 9.21, "PBE0-D3(BJ)": 9.01, "r²SCAN-D4": 8.98, "B2GP-PLYP-D3(BJ)": 9.2}, {"member": "e⁻ + GaF3(thf) → GaF3⁺ + THF + 2 e⁻ (X = F)", "ωB97M-V": 15.25, "PBE0-D3(BJ)": 15.02, "r²SCAN-D4": 14.93, "B2GP-PLYP-D3(BJ)": 15.55}, {"member": "e⁻ + GaBr3(thf) → GaBr3⁺ + THF + 2 e⁻ (X = Br)", "ωB97M-V": 11.54, "PBE0-D3(BJ)": 11.3, "r²SCAN-D4": 11.33, "B2GP-PLYP-D3(BJ)": 11.58}], "agreement": {"margin": 0.05, "all methods": {"on_each_member's_sign": {"agree": 4, "disagree": 0}, "on_each_pair's_order": {"agree": 6, "disagree": 0}}, "PBE0-D3(BJ) against ωB97M-V": {"on_each_member's_sign": {"agree": 4, "disagree": 0}, "on_each_pair's_order": {"agree": 6, "disagree": 0}, "mean_difference": -0.212, "mean_absolute_difference_as_percent_of_the_mean_size": 1.8, "mean_absolute_difference_in_changes_between_members_as_percent_of_their_mean_size": 1.1}, "r²SCAN-D4 against ωB97M-V": {"on_each_member's_sign": {"agree": 4, "disagree": 0}, "on_each_pair's_order": {"agree": 6, "disagree": 0}, "mean_difference": -0.202, "mean_absolute_difference_as_percent_of_the_mean_size": 1.7, "mean_absolute_difference_in_changes_between_members_as_percent_of_their_mean_size": 4.4}, "B2GP-PLYP-D3(BJ) against ωB97M-V": {"on_each_member's_sign": {"agree": 4, "disagree": 0}, "on_each_pair's_order": {"agree": 6, "disagree": 0}, "mean_difference": 0.0675, "mean_absolute_difference_as_percent_of_the_mean_size": 0.9, "mean_absolute_difference_in_changes_between_members_as_percent_of_their_mean_size": 6.0}}}, {"quantity": "the threshold at 0 K of dissociative attachment, with the electron on what remains, in eV", "methods_and_checks": ["A threshold is the least energy that an electron has to bring for the parts at rest, with no barrier or resonance calculated, and a negative one means that the step gives out energy. Single points in PySCF, in a triple-zeta basis with diffuse functions (quadruple zeta for CCSD(T)), on ωB97X-D3(BJ) structures, with a shared spin–orbit shift and, unless the value is vertical, zero-point energy. A member may never have been made. Each ion has the lowest form that any start reached. Other isomers weren't searched for, and may lie lower. Thresholds of attachment aren't checked against measurements."], "members": [{"member": "e⁻ + GaH3(thf) → GaH3⁻ + THF (X = H)", "ωB97M-V": 0.46, "PBE0-D3(BJ)": 0.32, "r²SCAN-D4": 0.29, "B2GP-PLYP-D3(BJ)": 0.54, "CCSD(T)": 0.47}, {"member": "e⁻ + GaMe3(thf) → GaMe3⁻ + THF (X = Me)", "ωB97M-V": 0.83, "PBE0-D3(BJ)": 0.69, "r²SCAN-D4": 0.68, "B2GP-PLYP-D3(BJ)": 0.86}, {"member": "e⁻ + GaF3(thf) → GaF3⁻ + THF (X = F)", "ωB97M-V": -0.42, "PBE0-D3(BJ)": -0.51, "r²SCAN-D4": -0.49, "B2GP-PLYP-D3(BJ)": -0.31}, {"member": "e⁻ + GaBr3(thf) → GaBr3⁻ + THF (X = Br)", "ωB97M-V": -0.87, "PBE0-D3(BJ)": -0.97, "r²SCAN-D4": -1.0, "B2GP-PLYP-D3(BJ)": -0.75}], "agreement": {"margin": 0.05, "all methods": {"on_each_member's_sign": {"agree": 4, "disagree": 0}, "on_each_pair's_order": {"agree": 6, "disagree": 0}}, "PBE0-D3(BJ) against ωB97M-V": {"on_each_member's_sign": {"agree": 4, "disagree": 0}, "on_each_pair's_order": {"agree": 6, "disagree": 0}, "mean_difference": -0.118, "mean_absolute_difference_as_percent_of_the_mean_size": 18.2, "mean_absolute_difference_in_changes_between_members_as_percent_of_their_mean_size": 3.2}, "r²SCAN-D4 against ωB97M-V": {"on_each_member's_sign": {"agree": 4, "disagree": 0}, "on_each_pair's_order": {"agree": 6, "disagree": 0}, "mean_difference": -0.13, "mean_absolute_difference_as_percent_of_the_mean_size": 20.2, "mean_absolute_difference_in_changes_between_members_as_percent_of_their_mean_size": 5.4}, "B2GP-PLYP-D3(BJ) against ωB97M-V": {"on_each_member's_sign": {"agree": 4, "disagree": 0}, "on_each_pair's_order": {"agree": 6, "disagree": 0}, "mean_difference": 0.085, "mean_absolute_difference_as_percent_of_the_mean_size": 13.2, "mean_absolute_difference_in_changes_between_members_as_percent_of_their_mean_size": 5.0}}}]}